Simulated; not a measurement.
{"formula": "CsCO3", "space_group": "P2_1/c", "property": "electric field gradients and quadrupole couplings", "method": {"name": "r²SCAN", "program": "dft", "known_error": "In our tests on 74 crystals, 83 quadrupole couplings of various elements lay typically 10% from the measured ones, and within 25% four times in five, though small ones can be far off."}, "notes": ["The gradients are for atoms at rest. Vzz is the tensor's principal value of largest size. A coupling is the size of eQVzz/h, for the isotope's tabulated quadrupole moment Q (Stone, IAEA, INDC(NDS)-0833, 2021). A site's number counts its element's sites in the structure's order.", "The remaining notes are on the crystal's structure and ground state.", "The gap in r²SCAN is typically 20 to 30% too narrow, by our tests."], "caution": "Some of these results are doubtful; see the notes after them.", "structure": {"cell": {"a": 5.334, "b": 5.989, "c": 11.178, "beta": 88.15}, "sites": [["Cs", "4e", 0.0466, 0.2157, 0.3593], ["C", "4e", 0.4523, 0.7356, 0.4], ["O", "4e", 0.2221, 0.7162, 0.3935], ["O", "4e", 0.3983, 0.1254, 0.6437], ["O", "4e", 0.4132, 0.0783, 0.0321]], "relaxed_in": "r²SCAN", "starting_structure": "a calculated one from the Alexandria database"}, "values": {"sites": {"Cs": {"Vzz_1e21_V_per_m2": 5.71, "asymmetry": 0.77, "isotope": "133Cs", "quadrupole_coupling_size_MHz": 0.474, "highest_NQR_line_MHz": 0.095}, "C": {"Vzz_1e21_V_per_m2": -3.02, "asymmetry": 0.48}, "O1": {"Vzz_1e21_V_per_m2": -12.4, "asymmetry": 0.74, "Vzz_axis": "at 88° to its shortest bond (to C)", "isotope": "17O", "quadrupole_coupling_size_MHz": 7.68, "highest_NQR_line_MHz": 2.12}, "O2": {"Vzz_1e21_V_per_m2": -10.8, "asymmetry": 0.95, "Vzz_axis": "at 87° to its shortest bond (to C)", "isotope": "17O", "quadrupole_coupling_size_MHz": 6.7, "highest_NQR_line_MHz": 1.79}, "O3": {"Vzz_1e21_V_per_m2": 26.4, "asymmetry": 0.67, "Vzz_axis": "at 57° to its shortest bond (to C)", "isotope": "17O", "quadrupole_coupling_size_MHz": 16.3, "highest_NQR_line_MHz": 4.56}}}, "ground_state": {"method": "r²SCAN", "program": "dft", "energy_above_hull_meV_per_atom": 52, "magnetic_order": "none"}, "notes_on_the_results": {"notes": ["By Löwdin's projections, O1's p orbital along the axis of Vzz holds 1.78 electrons, and the two across it 1.51 each on average; O2's p orbital along the axis of Vzz holds 1.77 electrons, and the two across it 1.52 each on average; O3's p orbital along the axis of Vzz holds 1.04 electrons, and the two across it 1.70 each on average. These counts move charge from anions to cations, so they compare only between sites with like neighbours, and to about 0.03 electron. In our tests such counts followed large changes of a gradient, but not always those of about 10%.", "Where the asymmetry is near 1, Vzz's sign and axis say little.", "The remaining notes are on the crystal's structure and ground state.", "Another structure of this formula, one built by analogy with a form of RbCO₃, in space group C2/c, lies 11 meV per atom below the crystal."]}, "run_times": {"this_property": ["r²SCAN single point with electric field gradients (20 atoms, 120 k-points): 10 s on 16 vCPUs (Intel Xeon).", "r²SCAN single point (20 atoms, 120 k-points): 12 s on 16 vCPUs (Intel Xeon).", "Together these used 5.9 vCPU-minutes."]}}